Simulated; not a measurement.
{"formula": "PdTl2", "space_group": "I4/mcm", "property": "orbital make-up of the electronic states", "method": {"name": "r²SCAN, with Löwdin's projections of the states", "program": "our DFT code", "known_error": "In our tests on 61 crystals, our DFT code and VASP agreed within 0.05 eV on a centre and 1 point on a share nine times in ten, but another choice of orbitals often changes a share by 10 to 60% of itself, and typically moves a centre by 0.1 eV, or by 0.3 for an early metal's d and 0.7 for a metal's p."}, "notes": ["Our DFT code projects the states on free atoms' orbitals, made orthogonal by Löwdin's method, and our own script averages over energy, so counts and shares are approximate.", "A shell's centre is the mean energy of the middle 80% of its filled states, over all its element's atoms, and its marks are the means around their 10% and 90% points. Its count includes its share of the bonds, so a formally empty shell has one too.", "Energies are from the Fermi level, and states are counted down to −12 eV, or −17 for Tl 6s and Tl 6p. A shell may have gaps between its marks, so its centre is a mean and needn't be a level. Weight in a distant band can pull a mark far out, and the centre too.", "Densities of states are of both spins, and are converged to about 5%, except beside narrow peaks and in dips. Those at the Fermi level are averaged over about 0.1 eV, so beside a steep edge they take in its tail.", "The rest of the states lies in shells that aren't named, such as most elements' outer s, or in no orbital, as between the atoms. Most metals' empty p shells aren't projected on, so their neighbours' counts and shares take in part of that weight.", "These states are calculated without spin–orbit coupling, which would split Tl 6p."], "caution": "The crystal's structure or ground state is in some doubt; see the notes after the results.", "values": {"filled_shells": {"Pd 4d": {"electrons_per_atom": 9.3, "centre_eV": -2.85, "lower_mark_eV": -4.3, "upper_mark_eV": -1.7}, "Tl 6s": {"electrons_per_atom": 1.4, "centre_eV": -6.13, "lower_mark_eV": -9.0, "upper_mark_eV": -1.7}, "Tl 6p": {"electrons_per_atom": 1.6, "centre_eV": -3.49, "lower_mark_eV": -8.4, "upper_mark_eV": -0.5}}, "states_at_the_fermi_level_per_eV_per_atom": 0.4, "mean_states_per_eV_per_atom_in_ranges_from_the_fermi_level": {"−1.5 to 0 eV": 0.41, "−0.3 to 0 eV": 0.34, "0 to 0.3 eV": 0.43, "0 to 1.5 eV": 0.41}, "shares_at_the_fermi_level_percent": {"Tl 6p": 60, "Pd 4d": 20, "Tl 6s": 14, "the rest": 6}, "states_at_the_fermi_level_per_eV_per_atom_of_its_element": {"Pd 4d": 0.25, "Tl 6s": 0.087, "Tl 6p": 0.36}}, "structure": {"cell": {"a": 6.791, "c": 5.865}, "sites": [["Pd", "4a", 0, 0, 0.25], ["Tl", "8h", 0.1671, 0.6671, 0]], "relaxed_in": "r²SCAN", "starting_structure": "a measured one from the Crystallography Open Database"}, "ground_state": {"method": "r²SCAN", "program": "our DFT code", "energy_above_hull_meV_per_atom": 5, "magnetic_order": "none"}, "notes_on_the_results": {"notes": ["Within 1.5 eV of the Fermi level the density of states, per eV and atom and averaged over about 0.1 eV, is highest (0.60) at −1.10 eV. Within 1.5 eV of the Fermi level it is lowest (0.11) at the lower end of that range.", "The remaining notes are on the crystal's structure and ground state.", "Learned potentials relaxed some other structures of this formula and put them higher, and DFT didn't calculate them, so one may still be lower."]}, "run_times": {"this_property": ["Our DFT code, r²SCAN single point with density of states (6 atoms, 8×8×8 k-mesh, 15×15×15 k-mesh for the density of states): 13 s on 16 vCPUs (AMD EPYC)."]}}